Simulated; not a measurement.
{"formula": "Nb3Al", "space_group": "Pm-3n", "property": "relaxed structure and ground state", "method": {"name": "r²SCANh", "program": "dft", "in_general": "The crystal is relaxed with density functional theory in a plane-wave PAW code, using r²SCANh, a hybrid of r²SCAN with a tenth of exact exchange, with spin. DFT starts from a learned potential's guess (PET-MAD or PET-OMat) where that lies near the starting structure, and from the starting structure too where the guess goes far. A few collinear magnetic orders are tried wherever a moment survives, and the relaxation keeps the starting symmetry unless such an order lowers it. All this is at 0 K, for perfectly ordered crystals, without zero-point energy, spin–orbit coupling, a Hubbard U or long-range dispersion forces. Here r²SCAN relaxes each crystal first and searches its magnetic orders. r²SCANh then relaxes it again on a coarser k-mesh, and its energy is corrected to the usual mesh by the change that r²SCAN shows between the two. That leaves an error of about 2 meV per atom in an insulator, and up to 20 in a metal. Where both functionals give a crystal no moments and a gap of over 0.15 eV, and r²SCAN shows that the coarser mesh displaces its structure, that is corrected in the same way."}, "notes": ["r²SCANh began from r²SCAN's result, and ran on a coarser k-mesh. Its energy is corrected to the usual mesh by the change that r²SCAN shows between the two, which in a metal leaves it uncertain by 5 to 20 meV per atom."], "values": {"volume_Å3_per_atom": 17.27, "density_g_per_cm3": 7.35, "formation_energy_eV_per_atom": -0.249, "band_gap_eV": 0.0, "magnetic_order": "none"}, "structure": {"cell": {"a": 5.17}, "sites": [["Nb", "6c", 0.25, 0, 0.5], ["Al", "2a", 0, 0, 0]], "relaxed_in": "r²SCANh", "starting_structure": "a calculated one from the Materials Project", "before_relaxation": {"space_group": "Pm-3n", "cell": {"a": 5.207}, "sites": [["Nb", "6c", 0.25, 0, 0.5], ["Al", "2a", 0, 0, 0]]}}, "notes_on_the_results": {"notes": ["Relaxed Nb₃Al: space group Pm-3n, 8 atoms in the primitive cell, 17.27 Å³ per atom, 7.35 g/cm³", "Neighbours: Nb has 10 Nb (2 at 2.58 and 8 at 3.17 Å) and 4 Al at 2.89 Å. Al has 12 Nb at 2.89 Å [icosahedron].", "Formation energy: −0.249 eV per atom, from bcc Nb (space group Im-3m) and fcc Al (space group Fm-3m).", "Magnetism: no moments. No lower state with moments came from a search in r²SCAN, or from a start with high spins in r²SCANh.", "r²SCAN had relaxed the crystal to 17.42 Å³ per atom.", "Band gap (r²SCANh): none, so it is a metal."]}, "run_times": {"this_calculation": ["r²SCAN single point, 15 runs: from 5 s to 24 s (both of those: 8 atoms, 256 k-points, spin-polarised, light settings) on 4 vCPUs, summing to 2.8 min.", "r²SCAN relaxation, 2 runs (8 atoms, 7×7×7 k-mesh, spin-polarised, 4 steps): 13 to 19 s each on 4 vCPUs (Intel Xeon).", "r²SCANh single point, 3 runs (8 atoms, 5×5×5 k-mesh): from 21 s to 51 s (spin-polarised) on 16 vCPUs, summing to 1.9 min.", "r²SCANh relaxation, 2 runs (8 atoms, 5×5×5 k-mesh, 4 steps): 53 s and 7.0 min (spin-polarised) on 16 vCPUs (Intel Xeon).", "Together these used 2.8 vCPU-hours."]}}